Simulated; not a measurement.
{"defect": "interstitial O", "place": "1.8 Å into the 4H-SiC from interface 2, 4H-SiC(1-100) under SiO₂", "stack": "SiO₂ on 4H-SiC(1-100)", "series": ["interstitial O in a stack of SiO₂ on 4H-SiC(1-100), by its depth at interface 2, 4H-SiC(1-100) under SiO₂"], "model": "The clean cell has 265 atoms and is 12.3 × 10.1 Å in the plane. It repeats 13 Å of 4H-SiC and 12 Å of amorphous SiO₂, with no vacuum. In the plane the 4H-SiC has r²SCAN's lattice constant (a = 3.078 Å). The film is one small, fully bonded network of about 2.2 g/cm³, which stands in for the glass. Interface 1 has seven Si–O, four C–Si and three C–O bonds to the film. Interface 2 has seven Si–O, five C–Si and two C–O bonds to the film. The cell is one of 48 networks that were annealed by switching bonds under a model of springs, with four H atoms on chosen sorts of site. The learned potential PET-MAD relaxed the lowest, and r²SCAN chose among eight for a low energy, a clean gap, a small field in the channel and a usual density. The cell was aged until 47 anneals and pushes with PET-MAD proposed nothing that r²SCAN put 0.01 eV lower. r²SCAN then relaxed its atoms and its period. A real interface has many local structures, and this is only one.", "method": "Plane-wave PAW DFT in our DFT code, with waves that fade out about a cutoff of 510 eV and end at 561, the one k-point (¼, ¼, ¼) and 0.01 eV of Gaussian smearing. The meta-GGA r²SCAN and the screened hybrid HSE06 each relaxed all the atoms, at a fixed lattice. The learned potential PET-MAD, which knows no charge, relaxed 68 starts near this site and proposed 32 forms. Rough neutral single points, and then the relaxed states' orbitals, suggested which charges could be stable with the Fermi level between about -1.6 and 4.7 eV on HSE06's scale below. No charge past ±4 was tried, nor past ±2 in a cell that differs from the clean one only by an O atom or an added H. r²SCAN relaxed the likeliest forms, and some that were built by rule, with the charge +2, +1, 0, −1 or −2. In each charge that it held, it also relaxed any new form among the lowest two that another learned potential found from those forms and 32 or more distortions. That search had two rounds, whose starts and forms are counted together, repeats included. The second had more and other distortions, and handed up to twice as many forms to r²SCAN. HSE06 relaxed the lowest of them and further starts, with the charge +2, +1, 0, −1 or −2. Each charge's lowest state was then solved again, in every functional, with a free spin and a search for lower electronic states. A charge counts only if it stays at the defect. Its periodic images are removed by this study's own solution of Komsa and Pasquarello's model, with a Gaussian charge and a fitted dipole between layers of calculated permittivity, lined up at the far atoms. As a check, HSE06 relaxed each state again in a cell of twice the area, without that search. A layer's band edges are calculated apart, in the same functional on a k-mesh, and lined up by the potential at its inner atoms. They are the bulk material's, and lack a thin layer's confinement, though a monolayer's are those of the lone sheet. A crystal's have r²SCAN's shift from spin–orbit coupling, which nothing else has, and a glass's lie in the tails of its bands. No energy has vibrations or temperature.", "known_errors": "Against 10 measured levels of dangling bonds at Si and SiC under SiO₂, HSE06 was 0.58 eV off on average (28% of the gap). That failed our check, as it did no better between like cases than predicting no change. On Si its +1/0 levels were on average 0.31 eV too low (28%), and its 0/−1 levels 0.13 eV too high (12%). On SiC those of a C adatom over a second-layer C, which may not be the measured centre, were 2.01 eV too high (62%). On the hollow site, which was tried afterwards, its +1/0 level was 0.43 eV too low (13%), and its 0/−1 level 0.92 eV too high (28%). Against 46 measured levels of main-group defects in bulk crystals, placed in the middle of such stacks' channels, HSE06 gave a value for 43, and was 0.13 eV off on average (7% of the gap). That missed our marks, but beat predicting no change between like cases. Against 24 measured levels of transition metals placed likewise, HSE06 was 0.18 eV off on average (13% of the gap). That passed our check. Against 9 measured levels in insulators, which are less surely assigned, HSE06 gave a value for 7, and was 0.54 eV off on average (8% of the insulator's calculated gap), mostly too low. That missed our marks, but beat predicting no change between like cases. Against 36 measured valence offsets at insulators, HSE06 was 0.73 eV off on average (36% of their size), mostly too low. That missed our marks, but beat predicting no change between like cases. HSE06's isotropic hyperfine couplings were a median of 22% from 9 measured ones. That missed our marks, but beat predicting no change between like cases. A 4×4 k-mesh moved r²SCAN's formation energies of seven defects by up to 0.03 eV (about 1%) in a stack on Si that is 12 Å wide, and a Si vacancy's by 0.18 eV (about 5%) in one of 11 Å. The search for forms had one round unless the method says two, and it can miss a lower one, above all in a glass. After one round, a harder search put some charge over 0.1 eV lower in r²SCAN in 18 of 70 random defects, by 0.55 eV on average (19% of those formation energies) and up to 1.3. After two, a third round did so in 8 of 50 others, by 0.47 eV on average (23% of those formation energies) and up to 1.0. A state with fewer than two unpaired electrons had our DFT code's light search for lower electronic states, and its standard one lowered none of 180 such states. In 139 defects, VASP's r²SCAN levels on the same structures differed by 0.02 eV on average (0.8% of the first layer's HSE06 gap).", "notes": ["In HSE06 these atoms have left their sites in the clean stack, by up to 1.5 Å: in charge 0 and −1, C22. The energies and levels of such a charge include that rearrangement.", "In HSE06's charge 0 one of the stack's own H atoms has left its bond (Si7–H164), which makes another defect. Its energy and levels include that reaction.", "At a level outside the gap of 4H-SiC, one of the two charges would in time give its carrier to those bands. It stays at the defect here, since this thin cell's gap is wider or its own atoms hold it."], "conventions": "Edges, levels and orbitals count from each functional's own valence edge of 4H-SiC, where that layer comes nearest to the defect. A formation energy has the Fermi level there, and exchanges atoms with O₂ molecules. Atoms keep their numbers in the clean stack. The near atoms' places count from the defect's centre, with z across the layers. Each is at its periodic image nearest that, so a bond may cross the cell's edge. An IAO charge is an atom's charge in our DFT code's intrinsic atomic orbitals. A distortion includes any shift of whole layers against each other, which so small a cell can exaggerate.", "band_edges_eV": {"HSE06": {"4H-SiC": {"valence": 0.0, "conduction": 3.13}, "amorphous SiO₂": {"valence": -2.5, "conduction": 4.98}}, "HISS": {"4H-SiC": {"valence": 0.0, "conduction": 3.67}, "amorphous SiO₂": {"valence": -2.81, "conduction": 5.74}}, "TASK": {"4H-SiC": {"valence": 0.0, "conduction": 2.96}, "amorphous SiO₂": {"valence": -2.29, "conduction": 6.2}}, "r²SCAN": {"4H-SiC": {"valence": 0.0, "conduction": 2.6}, "amorphous SiO₂": {"valence": -2.07, "conduction": 4.29}}, "G₀W₀ from HSE06, in the bulk crystal, on HSE06's scale, with no like correction to the defect's levels": {"known_error": "G₀W₀'s edges aren't shown to be better than the hybrids'. It has no vertex terms or vibrations, its gap of Si is 1.41 eV, or 26% over the 1.12 measured at room temperature, and a start from r²SCAN made seven crystals' gaps 6 to 15% narrower.", "4H-SiC": {"valence": -0.68, "conduction": 3.01}}}, "lowest held charges as the Fermi level rises through the gap of 4H-SiC": {"HSE06": ["0"], "HISS": ["0"], "TASK": ["0"], "r²SCAN": ["0"]}, "charge_transition_levels": [{"charges": "+2/+1", "eV": {"HSE06": -0.48, "HISS": -0.45, "TASK": -0.7}, "against 4H-SiC": {"under the valence edge": ["HSE06", "HISS", "TASK"]}, "in_HSE06": {"both_charges_can_be_the_lowest": false, "mass_weighted_distortion_angstrom_root_u": 1.5, "from the edges of 4H-SiC, eV": {"over_valence": -0.48, "under_conduction": 3.61}, "from the edges of amorphous SiO₂, eV": {"over_valence": 2.02, "under_conduction": 5.45}, "at the fixed atoms of charge +2": {"vertical_level_eV": 0.33, "relaxation_energy_eV": 0.8}, "eV in a cell of twice the area": -0.49}}, {"charges": "+2/0", "eV": {"HSE06": -0.49, "HISS": -0.27, "TASK": -0.79}, "against 4H-SiC": {"under the valence edge": ["HSE06", "HISS", "TASK"]}, "in_HSE06": {"both_charges_can_be_the_lowest": true, "mass_weighted_distortion_angstrom_root_u": 9.2, "note": "The two charges differ in their bonds, so the distortion and any relaxation energy include that rebonding, which may have a barrier.", "from the edges of 4H-SiC, eV": {"over_valence": -0.49, "under_conduction": 3.63}, "from the edges of amorphous SiO₂, eV": {"over_valence": 2.0, "under_conduction": 5.47}, "eV in a cell of twice the area": -0.47}}, {"charges": "+1/0", "eV": {"HSE06": -0.51, "HISS": -0.09, "TASK": -0.88, "r²SCAN": -0.83}, "against 4H-SiC": {"under the valence edge": ["HSE06", "HISS", "TASK", "r²SCAN"]}, "in_HSE06": {"both_charges_can_be_the_lowest": false, "mass_weighted_distortion_angstrom_root_u": 8.7, "note": "The two charges differ in their bonds, so the distortion and any relaxation energy include that rebonding, which may have a barrier.", "from the edges of 4H-SiC, eV": {"over_valence": -0.51, "under_conduction": 3.64}, "from the edges of amorphous SiO₂, eV": {"over_valence": 1.99, "under_conduction": 5.48}, "at the fixed atoms of charge +1": {"vertical_level_eV": 2.38, "relaxation_energy_eV": 2.89}, "eV in a cell of twice the area": -0.44}}, {"charges": "0/−1", "eV": {"HSE06": 5.12, "HISS": 5.49, "TASK": 4.68, "r²SCAN": 4.46}, "against 4H-SiC": {"over the conduction edge": ["HSE06", "HISS", "TASK", "r²SCAN"]}, "in_HSE06": {"both_charges_can_be_the_lowest": false, "mass_weighted_distortion_angstrom_root_u": 6.0, "note": "The two charges differ in their bonds, so the distortion and any relaxation energy include that rebonding, which may have a barrier.", "from the edges of 4H-SiC, eV": {"over_valence": 5.12, "under_conduction": -1.98}, "from the edges of amorphous SiO₂, eV": {"over_valence": 7.61, "under_conduction": -0.14}, "at the fixed atoms of charge −1": {"vertical_level_eV": 1.14, "relaxation_energy_eV": 3.97}, "eV in a cell of twice the area": 5.03}}, {"charges": "0/−2", "eV": {"HSE06": 3.56, "HISS": 3.99, "TASK": 3.32, "r²SCAN": 3.13}, "against 4H-SiC": {"over the conduction edge": ["HSE06", "HISS", "TASK", "r²SCAN"]}, "in_HSE06": {"both_charges_can_be_the_lowest": true, "mass_weighted_distortion_angstrom_root_u": 12.4, "note": "The two charges differ in their bonds, so the distortion and any relaxation energy include that rebonding, which may have a barrier.", "from the edges of 4H-SiC, eV": {"over_valence": 3.56, "under_conduction": -0.43}, "from the edges of amorphous SiO₂, eV": {"over_valence": 6.06, "under_conduction": 1.42}, "eV in a cell of twice the area": 3.5}}, {"charges": "−1/−2", "eV": {"HSE06": 2.0, "HISS": 2.49, "TASK": 1.96, "r²SCAN": 1.81}, "against 4H-SiC": {"in the gap": ["HSE06", "HISS", "TASK", "r²SCAN"]}, "in_HSE06": {"both_charges_can_be_the_lowest": false, "mass_weighted_distortion_angstrom_root_u": 11.4, "note": "The two charges differ in their bonds, so the distortion and any relaxation energy include that rebonding, which may have a barrier.", "from the edges of 4H-SiC, eV": {"over_valence": 2.0, "under_conduction": 1.13}, "from the edges of amorphous SiO₂, eV": {"over_valence": 4.5, "under_conduction": 2.97}, "at the fixed atoms of charge −2": {"vertical_level_eV": 0.7, "relaxation_energy_eV": 1.3}, "eV in a cell of twice the area": 1.97}}], "U = E(q+1) + E(q−1) − 2E(q), in eV, by q": {"+1": {"HSE06": -0.03, "HISS": 0.36, "TASK": -0.17}, "0": {"HSE06": 5.62, "HISS": 5.58, "TASK": 5.56, "r²SCAN": 5.28}, "−1": {"HSE06": -3.11, "HISS": -3.0, "TASK": -2.73, "r²SCAN": -2.64}}, "charge_states": [{"charge": "+2", "formation_energy_eV": {"HSE06": -0.34, "HISS": -0.95}, "in_HSE06": {"net_spin_moment_mu_B": 0, "atoms": [{"atom": "O266", "bonds_angstrom": {"C22": 1.407, "Si38": 1.664}, "bond_angles_degrees": [134.5], "iao_charge": -0.6}, {"atom": "Si7", "bonds_angstrom": {"H164": 1.46, "C10": 1.861, "C22": 1.886, "O252": 1.896}, "bond_angles_degrees": [92.5, 100.9, 107.0, 110.1, 117.6, 123.3], "iao_charge": 1.09, "iao_charge_in_the_clean_stack": 0.9}, {"atom": "C8", "bonds_angstrom": {"O252": 1.338, "Si23": 1.896, "Si11": 1.93}, "bond_angles_degrees": [117.3, 119.9, 122.8], "iao_charge": -0.1, "iao_charge_in_the_clean_stack": -0.58}, {"atom": "C22", "bonds_angstrom": {"O266": 1.407, "Si7": 1.886, "Si21": 1.901, "Si4": 1.938}, "bond_angles_degrees": [92.6, 97.1, 105.2, 113.0, 115.2, 130.2], "iao_charge": -0.59, "iao_charge_in_the_clean_stack": -1.09}, {"atom": "Si38", "bonds_angstrom": {"O266": 1.664, "C54": 1.84, "C48": 1.848, "C40": 1.854}, "bond_angles_degrees": [89.6, 103.9, 113.4, 113.8, 116.5, 117.3], "iao_charge": 1.24, "iao_charge_in_the_clean_stack": 1.05}], "new_bonds_angstrom": {"Si7–O252": 1.9, "C22–O266": 1.41, "Si38–O266": 1.66}, "broken_bonds_angstrom": {"Si7–C8": 2.69, "C22–Si38": 2.83}, "largest_move_of_a_host_atom_angstrom": {"within 5 Å": 0.99, "beyond": 0.58}, "localised_orbitals": [{"eV": 0.19, "spin": "both", "filling": 0.0, "share_on_the_near_atoms": 0.8, "largest_shares": {"C8": 0.54, "O252": 0.09}}], "included_correction_for_periodic_images_eV": 0.43, "near_atoms_angstrom": {"O266": [0.08, 0.67, -0.33], "C22": [-0.19, -0.27, -1.35], "Si38": [-0.18, 0.71, 1.31], "Si21": [-0.23, -2.06, -0.72], "C54": [1.33, -0.05, 2.02], "Si7": [1.51, -0.05, -2.13], "C48": [-1.75, -0.04, 1.94], "Si4": [-1.91, 0.45, -1.88], "C40": [-0.22, 2.57, 1.24], "C32": [1.31, -2.57, 0.22], "C10": [2.83, -0.13, -0.81], "Si33": [2.82, 0.55, 1.06], "Si53": [1.31, -1.94, 2.01], "C31": [-1.78, -2.54, 0.2], "C8": [1.27, 2.52, -1.38], "Si23": [-0.33, 3.1, -0.54], "O252": [1.2, 1.78, -2.49], "C6": [-1.68, 2.35, -1.64], "H164": [1.85, -0.55, -3.46], "Si11": [2.94, 3.1, -0.6]}}, "change of HSE06's formation energy in a cell of twice the area, eV": 0.05}, {"charge": "+1", "formation_energy_eV": {"HSE06": -0.82, "HISS": -1.4, "r²SCAN": -0.64}, "in_HSE06": {"net_spin_moment_mu_B": 1, "atoms": [{"atom": "O266", "bonds_angstrom": {"C22": 1.419, "Si38": 1.626}, "bond_angles_degrees": [139.6], "iao_charge": -0.65}, {"atom": "C8", "bonds_angstrom": {"O252": 1.431, "Si11": 1.857, "Si23": 1.86}, "bond_angles_degrees": [117.4, 117.4, 124.0], "iao_charge": -0.39, "iao_charge_in_the_clean_stack": -0.58}, {"atom": "Si7", "bonds_angstrom": {"H164": 1.461, "O252": 1.784, "C22": 1.873, "C10": 1.88}, "bond_angles_degrees": [99.4, 102.0, 108.6, 111.1, 113.8, 119.8], "iao_charge": 1.11, "iao_charge_in_the_clean_stack": 0.9}, {"atom": "C22", "bonds_angstrom": {"O266": 1.419, "Si21": 1.86, "Si7": 1.873, "Si4": 1.915}, "bond_angles_degrees": [93.5, 93.6, 108.0, 111.8, 117.7, 126.8], "iao_charge": -0.63, "iao_charge_in_the_clean_stack": -1.09}, {"atom": "Si38", "bonds_angstrom": {"O266": 1.626, "C54": 1.845, "C48": 1.849, "C40": 1.856}, "bond_angles_degrees": [90.9, 106.1, 113.8, 114.2, 114.3, 115.2], "iao_charge": 1.26, "iao_charge_in_the_clean_stack": 1.05}], "new_bonds_angstrom": {"Si7–O252": 1.78, "C22–O266": 1.42, "Si38–O266": 1.63}, "broken_bonds_angstrom": {"Si7–C8": 2.71, "C22–Si38": 2.86}, "largest_move_of_a_host_atom_angstrom": {"within 5 Å": 1.03, "beyond": 0.58}, "hirshfeld_spins": {"C8": 0.6}, "hyperfine_couplings_MHz": [{"atom": "C8", "isotope": "C-13", "isotropic": 110.4, "principal_values": [31.4, 36.4, 263.5]}, {"atom": "Si11", "isotope": "Si-29", "isotropic": 37.7, "principal_values": [35.6, 37.2, 40.4]}, {"atom": "Si23", "isotope": "Si-29", "isotropic": 29.2, "principal_values": [27.6, 28.5, 31.5]}, {"atom": "O252", "isotope": "O-17", "isotropic": -6.7, "principal_values": [-25.3, 1.6, 3.6]}], "localised_orbitals": [{"eV": 2.21, "spin": "down", "filling": 0.0, "share_on_the_near_atoms": 0.75, "largest_shares": {"C8": 0.56}}], "included_correction_for_periodic_images_eV": 0.1, "near_atoms_angstrom": {"O266": [-0.04, 0.6, -0.3], "C22": [-0.24, -0.33, -1.35], "Si38": [-0.2, 0.69, 1.32], "Si21": [-0.25, -2.08, -0.72], "C54": [1.33, -0.05, 2.03], "Si7": [1.45, 0.0, -2.1], "C48": [-1.77, -0.05, 1.97], "Si4": [-1.91, 0.44, -1.89], "C40": [-0.21, 2.55, 1.24], "C32": [1.3, -2.57, 0.22], "C10": [2.8, -0.12, -0.81], "Si33": [2.81, 0.57, 1.05], "Si53": [1.31, -1.94, 2.0], "Si23": [-0.26, 3.05, -0.56], "C31": [-1.78, -2.56, 0.21], "C8": [1.32, 2.63, -1.45], "C6": [-1.65, 2.33, -1.66], "O252": [1.23, 1.71, -2.55], "H164": [1.8, -0.61, -3.38], "Si11": [2.91, 3.13, -0.65]}}, "change of HSE06's formation energy in a cell of twice the area, eV": 0.03, "higher_forms_without_the_electronic_search": {"r²SCAN": [{"eV_higher": 0.71, "net_spin_moment_mu_B": 1, "new_bonds_angstrom": {"C22–O266": 1.43, "Si38–O266": 1.6}, "broken_bonds_angstrom": {"C22–Si38": 2.91}}, {"eV_higher": 0.89, "net_spin_moment_mu_B": 1, "new_bonds_angstrom": {"C16–O266": 1.44, "Si37–O266": 1.61}, "broken_bonds_angstrom": {"C16–Si37": 2.9}}, {"eV_higher": 0.96, "net_spin_moment_mu_B": 1, "new_bonds_angstrom": {"Si21–O266": 1.76, "C22–O266": 1.47, "Si38–O266": 1.78}, "broken_bonds_angstrom": {"Si21–C22": 2.48, "C22–Si38": 2.96}}, {"eV_higher": 1.54, "net_spin_moment_mu_B": 1, "new_bonds_angstrom": {"Si29–O266": 1.74, "C31–O266": 1.4, "Si46–O266": 1.76}, "broken_bonds_angstrom": {"Si29–C31": 2.52, "C31–Si46": 2.64}}]}}, {"charge": "0", "formation_energy_eV": {"HSE06": -1.33, "HISS": -1.49, "r²SCAN": -1.47}, "in_HSE06": {"net_spin_moment_mu_B": 0, "atoms": [{"atom": "O266", "bonds_angstrom": {"Si38": 1.6, "Si7": 1.692, "Si21": 2.176}, "bond_angles_degrees": [89.6, 129.0, 135.6], "iao_charge": -0.89}, {"atom": "Si7", "bonds_angstrom": {"O266": 1.692, "C22": 1.843, "C8": 1.861, "C10": 1.874}, "bond_angles_degrees": [77.8, 104.2, 108.6, 111.2, 120.9, 128.9], "iao_charge": 1.25, "iao_charge_in_the_clean_stack": 0.9}, {"atom": "H164", "bonds_angstrom": {"C22": 1.082}, "iao_charge": 0.2, "iao_charge_in_the_clean_stack": -0.08}, {"atom": "C22", "bonds_angstrom": {"H164": 1.082, "Si7": 1.843, "Si4": 1.917, "Si21": 1.942}, "bond_angles_degrees": [93.0, 106.4, 108.7, 109.6, 112.1, 124.2], "iao_charge": -0.94, "iao_charge_in_the_clean_stack": -1.09}, {"atom": "Si38", "bonds_angstrom": {"O266": 1.6, "C48": 1.838, "C54": 1.846, "C40": 1.847}, "bond_angles_degrees": [95.8, 103.4, 105.9, 114.1, 115.7, 118.3], "iao_charge": 1.27, "iao_charge_in_the_clean_stack": 1.05}], "new_bonds_angstrom": {"Si7–O266": 1.69, "Si21–O266": 2.18, "C22–H164": 1.08, "Si38–O266": 1.6}, "broken_bonds_angstrom": {"Si7–H164": 2.61, "C22–Si38": 3.79}, "largest_move_of_a_host_atom_angstrom": {"within 5 Å": 1.75, "beyond": 0.34}, "included_correction_for_periodic_images_eV": 0.0, "near_atoms_angstrom": {"O266": [0.0, 0.0, 0.0], "Si38": [-0.17, 0.63, 1.46], "Si7": [1.11, 0.4, -1.21], "Si21": [-0.22, -1.98, -0.88], "C22": [-0.17, -0.52, -2.16], "C54": [1.39, -0.08, 2.15], "C48": [-1.77, -0.07, 2.04], "Si4": [-1.84, 0.41, -1.98], "C40": [-0.18, 2.46, 1.23], "C32": [1.29, -2.58, 0.2], "C10": [2.81, -0.18, -0.67], "C8": [1.29, 2.25, -1.38], "Si23": [-0.23, 2.98, -0.56], "C31": [-1.73, -2.54, 0.17], "Si53": [1.33, -1.97, 1.99], "Si33": [2.87, 0.52, 1.15], "C6": [-1.64, 2.28, -1.62], "H164": [-0.03, -0.91, -3.15]}}, "change of HSE06's formation energy in a cell of twice the area, eV": 0.1, "higher_forms_without_the_electronic_search": {"r²SCAN": [{"eV_higher": 1.4, "net_spin_moment_mu_B": 0, "new_bonds_angstrom": {"C22–O266": 1.43, "Si38–O266": 1.6}, "broken_bonds_angstrom": {"C22–Si38": 2.92}}, {"eV_higher": 2.09, "net_spin_moment_mu_B": 0, "new_bonds_angstrom": {"Si7–O252": 1.72, "C22–O266": 1.43, "Si38–O266": 1.62}, "broken_bonds_angstrom": {"Si7–C8": 2.85, "C22–Si38": 2.87}}, {"eV_higher": 2.82, "net_spin_moment_mu_B": 0, "new_bonds_angstrom": {"C31–O266": 1.4, "Si46–O266": 1.59}, "broken_bonds_angstrom": {"C31–Si46": 2.81}}, {"eV_higher": 4.72, "net_spin_moment_mu_B": 0, "new_bonds_angstrom": {"Si4–Si21": 2.38, "Si7–Si21": 2.38, "Si21–O266": 2.15, "C22–C31": 1.61, "C22–C32": 1.62, "C22–O266": 1.54, "Si38–O266": 1.63}, "broken_bonds_angstrom": {"Si4–C22": 3.32, "Si7–C22": 3.27, "Si21–C31": 2.95, "Si21–C32": 2.93, "C22–Si38": 2.88}}]}}, {"charge": "−1", "formation_energy_eV": {"HSE06": 3.79, "HISS": 3.99, "r²SCAN": 2.98}, "in_HSE06": {"net_spin_moment_mu_B": 1, "atoms": [{"atom": "O266", "bonds_angstrom": {"Si38": 1.571, "Si21": 1.747}, "bond_angles_degrees": [153.3], "iao_charge": -0.92}, {"atom": "C22", "bonds_angstrom": {"Si4": 1.836, "Si7": 1.84, "Si21": 1.914}, "bond_angles_degrees": [105.5, 107.3, 126.3], "iao_charge": -0.85, "iao_charge_in_the_clean_stack": -1.09}, {"atom": "Si38", "bonds_angstrom": {"O266": 1.571, "C48": 1.853, "C54": 1.853, "C40": 1.864}, "bond_angles_degrees": [97.1, 98.2, 112.2, 112.3, 116.7, 118.7], "iao_charge": 1.28, "iao_charge_in_the_clean_stack": 1.05}], "new_bonds_angstrom": {"Si21–O266": 1.75, "Si38–O266": 1.57}, "broken_bonds_angstrom": {"C22–Si38": 3.56}, "largest_move_of_a_host_atom_angstrom": {"within 5 Å": 1.36, "beyond": 0.28}, "hirshfeld_spins": {"C22": 0.62, "O266": 0.1}, "hyperfine_couplings_MHz": [{"atom": "C22", "isotope": "C-13", "isotropic": 139.2, "principal_values": [69.9, 70.8, 277.0]}, {"atom": "O266", "isotope": "O-17", "isotropic": -143.9, "principal_values": [-177.1, -127.3, -127.2]}, {"atom": "Si7", "isotope": "Si-29", "isotropic": -12.6, "principal_values": [-16.6, -11.3, -9.8]}, {"atom": "Si4", "isotope": "Si-29", "isotropic": 8.6, "principal_values": [-0.2, 12.2, 14.0]}], "localised_orbitals": [{"eV": 1.5, "spin": "up", "filling": 1.0, "share_on_the_near_atoms": 0.85, "largest_shares": {"C22": 0.58, "O266": 0.14}}], "included_correction_for_periodic_images_eV": 0.12, "near_atoms_angstrom": {"O266": [-0.21, -0.31, 0.1], "Si38": [-0.21, 0.55, 1.41], "Si21": [-0.21, -1.82, -0.77], "C22": [-0.19, -0.37, -2.02], "Si7": [1.45, 0.44, -1.8], "C54": [1.38, -0.08, 2.13], "C40": [-0.2, 2.41, 1.2], "Si4": [-1.83, 0.44, -1.94], "C48": [-1.81, -0.07, 2.1], "C32": [1.31, -2.58, 0.21], "C10": [2.85, -0.16, -0.66], "Si23": [-0.2, 2.96, -0.59], "C8": [1.32, 2.31, -1.47], "Si53": [1.33, -1.96, 1.99], "Si33": [2.84, 0.52, 1.12], "C31": [-1.74, -2.56, 0.2], "C6": [-1.67, 2.33, -1.61]}}, "change of HSE06's formation energy in a cell of twice the area, eV": 0.01, "higher_forms_without_the_electronic_search": {"r²SCAN": [{"eV_higher": 0.3, "net_spin_moment_mu_B": 1, "new_bonds_angstrom": {"Si4–O266": 1.81, "Si38–O266": 1.58}, "broken_bonds_angstrom": {"C22–Si38": 3.38}}]}}, {"charge": "−2", "formation_energy_eV": {"HSE06": 5.79, "HISS": 6.48, "r²SCAN": 4.8}, "in_HSE06": {"net_spin_moment_mu_B": 0, "atoms": [{"atom": "O266", "bonds_angstrom": {"Si37": 1.734, "Si4": 1.755, "Si38": 1.759}, "bond_angles_degrees": [108.4, 111.7, 111.9], "iao_charge": -0.96}], "new_bonds_angstrom": {"Si4–O266": 1.76, "Si37–O266": 1.73, "Si38–O266": 1.76}, "largest_move_of_a_host_atom_angstrom": {"within 5 Å": 0.21, "beyond": 0.09}, "localised_orbitals": [{"eV": 0.96, "spin": "both", "filling": 1.0, "share_on_the_near_atoms": 0.54, "largest_shares": {"O266": 0.11, "C6": 0.09, "C22": 0.09, "C8": 0.06}}], "included_correction_for_periodic_images_eV": 0.41, "near_atoms_angstrom": {"C22": [-0.14, -0.22, -0.82], "Si38": [-0.37, 0.58, 0.97], "Si7": [1.38, 0.45, -1.52], "Si21": [-0.21, -2.0, -0.63], "O266": [-1.79, 1.11, 0.09], "C54": [1.28, -0.07, 1.97], "Si4": [-1.79, 0.53, -1.57], "C48": [-1.77, -0.14, 2.07], "C40": [-0.17, 2.49, 1.15], "C32": [1.34, -2.61, 0.25], "C10": [2.9, -0.14, -0.64], "Si53": [1.31, -1.94, 1.99], "C8": [1.34, 2.35, -1.46], "Si33": [2.84, 0.53, 1.13], "Si23": [-0.21, 3.06, -0.64], "C31": [-1.78, -2.58, 0.22], "Si37": [-3.2, 0.59, 0.96], "C6": [-1.62, 2.43, -1.77]}}, "change of HSE06's formation energy in a cell of twice the area, eV": -0.02, "higher_forms_without_the_electronic_search": {"r²SCAN": [{"eV_higher": 0.22, "net_spin_moment_mu_B": 0, "new_bonds_angstrom": {"Si4–O266": 1.96, "C6–O266": 1.46, "Si23–O234": 1.88, "Si37–O266": 1.8, "Si38–O266": 1.83}, "broken_bonds_angstrom": {"C6–O234": 2.44}}, {"eV_higher": 0.47, "net_spin_moment_mu_B": 0, "new_bonds_angstrom": {"Si21–O266": 1.77, "Si38–O266": 1.75, "Si46–O266": 1.8, "Si53–O266": 1.8}}]}}], "to_add_to_HSE06's_formation_energies_eV": {"with O from amorphous SiO₂ that is in equilibrium with the element Si": 4.29}, "charges_tried_and_not_held": {"r²SCAN": {"+2": "a hole lay in the stack's own filled states, wholly or in part"}}, "agreement_of_the_functionals": {"formation_energies_of_one_sign": "5 of 5"}, "run_times": ["r²SCAN relaxation in our DFT code, 34 runs (265 to 266 atoms): 40 to 514 s each on 16 vCPUs (AMD EPYC, AMD EPYC 9755, Intel Xeon, Intel Xeon 6975P-C).", "search of the defect's forms with the learned potential PET-MAD, 2 runs (266 atoms): 453 to 529 s each on 16 vCPUs (AMD EPYC).", "r²SCAN single point with a search for lower states in our DFT code, 8 runs (265 to 266 atoms): 95 to 961 s each on 16 vCPUs (AMD EPYC, AMD EPYC 9755, Intel Xeon, Intel Xeon 6975P-C).", "r²SCAN rough single points on the proposed forms in our DFT code, 6 runs (266 atoms): 65 to 232 s each on 16 vCPUs (AMD EPYC, Intel Xeon).", "relaxations with a learned potential, and not DFT, 9 runs (266 atoms): 6 to 19 s each on one shared H100.", "HSE06 relaxation in our DFT code, 6 runs (265 to 266 atoms): 244 to 1,355 s each on 16 vCPUs (AMD EPYC, Intel Xeon).", "HSE06 single point with a search for lower states in our DFT code (265 atoms): 29 s on one H200.", "HSE06 single point with a search for lower states in our DFT code, 5 runs (266 atoms): 564 to 1,268 s each on 32 vCPUs (AMD EPYC, Intel Xeon).", "HISS single point with a search for lower states in our DFT code, 6 runs (265 to 266 atoms): 43 to 60 s each on one H100.", "TASK single point with a search for lower states in our DFT code, 5 runs (266 atoms): 11 to 23 s each on one H100.", "TASK single point with a search for lower states in our DFT code (265 atoms): 78 s on 16 vCPUs (AMD EPYC).", "HSE06 single point with a search for lower states in our DFT code, 4 runs (266 atoms): 28 to 35 s each on one H100.", "r²SCAN relaxation in our DFT code (265 atoms): 12 s on one H100.", "HSE06 relaxation in our DFT code, 6 runs (530 to 531 atoms): 26 to 53 s each on one H100."]}